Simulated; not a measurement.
{"material": "amorphous SiO₂/largely crystalline HfO₂ with an oxide layer of 50% Dy and 50% In, at 3.6×10¹⁴ cations/cm²", "family": "thinner and thicker dipole layers between amorphous silica and largely crystalline hafnia", "design": {"dopant": "Dy", "codopant": "In", "share": 50, "cations": 4}, "added_cations_1e14_per_cm2": {"Dy": 1.81, "In": 1.81}, "method": "Learned potentials made this structure. NEP89 quenched the two films, and PET-MAD relaxed them, and then, with every mass set to 25 u, melted the middle of the stack at 5000 K, held it at 3200 K for 4.5 ps, cooled it to 1400 K in 9 ps and then to 100 K, and relaxed it. r²SCAN in our DFT code at 500 eV (PAW, Γ point, dipole correction) then relaxed it for up to 12 steps, towards 0.12 eV/Å. Atoms tagged 0 stayed where the potentials put them, and those tagged 2 moved as one body. The undoped stacks' and crystalline oxides' values were calculated beforehand in our DFT code, with the same PAW files. A threshold shift is the vacuum step of a blank, which is the same stack with a layer of HfO₂, less this stack's. The learned potential is poor for open 4f shells, so it melted Y in place of Dy, and only the DFT relaxation tells the two apart. There Dy is trivalent, with its 4f electrons held in the core, so their levels are left out of the gap. The blank's layer has as many cations as this one. What HSE06 adds to the blank is taken from a blank with eight. No cell was tested for whether bonds still join the silica to the hafnia.", "check_against_measurements": "At this dose the method failed its check. With La, Al and Y, mean shifts from the blank were 0.165 V off, where predicting no shift gives 0.166, though the three came out in the measured order. From the stack with no layer, which wasn't the check's zero, they were 0.05 V off. The measured values were interpolated or scaled from other doses, and the other elements and quantities are unchecked at this one. Measured with Dy alone, in other stacks: about −0.25 V from a 1 nm cap, of which an unknown share reached the interface (Van Elshocht et al., Journal of Vacuum Science and Technology B 27, 209, 2009). No measured shift was compared for In.", "limits": "There is no silicon channel, gate metal or fixed charge, and the layer was put at the interface by hand. The potentials have no explicit long-range electrostatics. PET-MAD's energies favour large dipoles more than r²SCAN's do, so it probably exaggerates differences between layers. The slab's free faces can set its gap. The melt's height is fixed by an assumed volume for each oxide, which the added thickness mostly repeats.", "note": "This is one small glass. Its step scatters from glass to glass by 0.6 to 1.2 V, depending on the layer, so only the mean of many is a prediction. A state's shares are as our DFT code divides it among the atoms, and another division would give other shares.", "caution": "Some of these results are doubtful; see the notes after them.", "zero_of_the_shifts": "The blank only adds HfO₂ to HfO₂, which should shift nothing, yet its vacuum step lies 0.21 ± 0.05 V from that of the stack with no layer, for an unknown cause. So the zero of these shifts is unsure by about that much, and those from the blank were mostly more negative than the measured ones. This layer's mean shift is negative from the blank and positive from the stack with no layer, so the calculation doesn't show which way it moves a threshold.", "threshold_shift_of_all_cells_V": {"mean": -0.118, "standard_error": 0.064, "cells": 128, "mean_from_the_stack_with_no_layer": 0.095}, "r2SCAN": {"vacuum_step_hafnia_less_silica_eV": -2.16, "slab_gap_eV": 3.834, "highest_filled_state_shares": {"Si": 0.01, "O": 0.93, "Hf": 0.02, "Dy": 0.01, "In": 0.03}, "lowest_empty_state_shares": {"Si": 0.0, "O": 0.45, "Hf": 0.55, "Dy": 0.0, "In": 0.0}, "threshold_shift_V": 0.582, "largest_force_left_eV_per_angstrom": 0.103, "dopants": {"Dy": {"effective_coordination_number": 5.17, "oxygen_bond_angstrom": 2.226, "share_of_its_oxygens_on_Si": 0.36, "share_of_its_oxygens_on_Hf": 0.73}, "In": {"effective_coordination_number": 4.64, "oxygen_bond_angstrom": 2.101, "share_of_its_oxygens_on_Si": 0.6, "share_of_its_oxygens_on_Hf": 0.8}}, "Si_O_Si_bridges": 39, "oxygens_on_one_Si": 18, "O_O_bonds": 0}, "structure_from_the_learned_potentials": {"cell_angstrom": [10.5, 10.5, 28.0], "elements": "Si O O O O Si O Si O O O O O O O O Si O O O O Si Si O Si Si Si Si O O O O O O O O O Si O O O Si Si O O O Si O Si Si Si Si O O Si O O O O O O O Si Si O O Si Si O Si O O O O O O O Hf O O O O O O Hf Hf Hf Hf Hf Hf Hf O O Hf Hf Hf Hf Hf Hf Hf Hf Hf Hf O O O O O Hf O O O Hf O O Hf O O O O O O O O O O O O O Hf O O Hf O O O O O Hf O O O O O O O O O Dy In O O In Dy", "tags": "0000011001100101111111111000100010000001101111100111010010010100111111102211121211121211122221211111122122122111212211122212221222112222111221121111111111", "positions_angstrom": [[9.438, 1.567, 7.425], [3.667, 6.087, 7.584], [10.252, 8.343, 5.804], [7.912, 2.169, 7.578], [0.241, 3.894, 8.706], [10.37, 8.014, 12.596], [8.89, 0.91, 12.698], [0.986, 3.529, 7.333], [6.335, 0.138, 7.339], [7.023, 5.336, 11.258], [4.734, 2.084, 11.597], [3.45, 8.221, 9.108], [4.907, 9.695, 5.447], [0.668, 1.202, 11.486], [9.073, 8.654, 8.304], [3.218, 2.824, 13.779], [1.76, 5.733, 12.16], [6.722, 0.346, 11.112], [1.074, 5.472, 10.691], [5.676, 3.567, 13.551], [1.278, 7.214, 12.656], [6.42, 6.77, 10.741], [8.164, 10.379, 11.644], [9.369, 7.389, 13.768], [10.323, 5.036, 9.764], [6.342, 1.71, 7.694], [2.511, 9.424, 8.517], [1.383, 8.343, 6.008], [0.257, 9.562, 13.018], [2.467, 2.821, 7.455], [5.47, 8.047, 7.388], [5.261, 2.635, 6.878], [0.454, 1.543, 14.196], [9.355, 0.16, 6.644], [1.267, 4.969, 6.658], [10.402, 2.577, 6.569], [9.43, 6.233, 9.044], [3.481, 10.419, 5.859], [10.253, 1.352, 8.819], [1.578, 10.159, 9.632], [5.313, 6.481, 9.596], [2.72, 5.62, 6.338], [4.61, 2.338, 13.213], [9.375, 4.239, 10.779], [5.679, 1.782, 9.162], [5.884, 7.352, 12.16], [10.493, 0.654, 12.884], [7.583, 8.795, 6.059], [6.082, 9.27, 6.524], [6.038, 1.754, 10.712], [0.89, 7.356, 18.181], [9.053, 7.703, 9.625], [2.229, 6.995, 5.574], [9.303, 10.246, 10.459], [9.071, 9.065, 6.715], [2.196, 9.582, 5.289], [5.646, 3.164, 19.041], [1.453, 8.596, 7.614], [3.56, 4.339, 5.671], [7.494, 7.716, 10.028], [3.37, 10.364, 7.5], [9.942, 7.828, 11.001], [4.518, 7.212, 8.397], [3.714, 2.834, 6.358], [6.751, 5.898, 14.257], [8.399, 3.741, 13.028], [8.167, 0.477, 15.86], [7.979, 4.053, 11.501], [5.151, 0.983, 13.914], [0.226, 0.476, 10.076], [7.224, 2.813, 10.88], [3.457, 1.497, 5.428], [0.185, 9.794, 20.684], [3.69, 2.02, 20.893], [1.283, 4.767, 13.429], [0.752, 3.572, 16.224], [3.868, 9.955, 16.275], [7.188, 0.548, 22.273], [5.717, 6.018, 18.602], [7.184, 9.794, 20.686], [9.09, 5.428, 17.932], [0.08, 1.908, 17.964], [9.646, 0.053, 16.424], [5.436, 6.955, 22.704], [6.476, 0.243, 18.895], [3.688, 0.546, 22.272], [10.233, 10.355, 18.509], [5.635, 6.551, 16.269], [3.655, 6.103, 18.733], [1.936, 8.385, 21.169], [8.937, 3.138, 21.189], [8.935, 4.512, 22.658], [1.938, 1.698, 22.708], [5.481, 10.143, 15.256], [5.437, 8.385, 21.169], [0.071, 3.987, 18.379], [1.104, 1.479, 16.348], [7.282, 7.912, 13.864], [7.296, 3.89, 14.842], [3.726, 2.699, 18.322], [3.566, 9.495, 18.111], [7.186, 5.804, 22.283], [3.686, 5.805, 22.283], [8.038, 2.032, 15.405], [8.936, 6.954, 22.704], [5.435, 9.759, 22.636], [3.663, 4.594, 17.497], [1.934, 4.512, 22.658], [5.438, 3.137, 21.19], [5.497, 9.009, 19.013], [5.431, 8.249, 14.731], [7.592, 9.901, 14.762], [0.186, 5.804, 22.282], [6.794, 0.286, 16.868], [3.684, 4.545, 20.704], [0.187, 0.548, 22.272], [7.43, 7.483, 16.113], [4.215, 5.76, 15.058], [1.692, 10.471, 17.721], [0.185, 4.546, 20.702], [5.436, 4.513, 22.657], [7.187, 4.546, 20.703], [2.142, 8.134, 19.012], [0.187, 2.023, 20.893], [8.939, 9.757, 22.637], [1.935, 6.954, 22.702], [4.033, 7.479, 17.364], [3.687, 7.268, 20.887], [0.186, 7.268, 20.885], [8.937, 8.384, 21.169], [8.458, 0.398, 18.91], [8.791, 3.307, 19.137], [1.938, 3.137, 21.189], [8.938, 1.697, 22.711], [7.186, 7.268, 20.886], [7.188, 2.022, 20.894], [10.042, 8.268, 18.551], [1.969, 3.185, 19.129], [7.228, 4.601, 18.541], [5.439, 1.697, 22.711], [1.938, 9.759, 22.637], [2.982, 2.194, 16.535], [1.365, 5.823, 18.621], [3.682, 9.793, 20.684], [0.901, 7.326, 16.589], [6.548, 4.592, 16.605], [7.953, 8.974, 12.33], [3.33, 5.585, 11.964], [2.754, 4.218, 15.334], [10.264, 3.595, 14.065], [4.522, 0.823, 18.521], [9.06, 4.719, 15.263], [4.953, 5.666, 13.117], [9.415, 6.681, 16.038]]}, "structure_after_r2SCAN": {"cell_angstrom": [10.5, 10.5, 28.0], "elements": "Si O O O O Si O Si O O O O O O O O Si O O O O Si Si O Si Si Si Si O O O O O O O O O Si O O O Si Si O O O Si O Si Si Si Si O O Si O O O O O O O Si Si O O Si Si O Si O O O O O O O Hf O O O O O O Hf Hf Hf Hf Hf Hf Hf O O Hf Hf Hf Hf Hf Hf Hf Hf Hf Hf O O O O O Hf O O O Hf O O Hf O O O O O O O O O O O O O Hf O O Hf O O O O O Hf O O O O O O O O O Dy In O O In Dy", "tags": "0000011001100101111111111000100010000001101111100111010010010100111111102211121211121211122221211111122122122111212211122212221222112222111221121111111111", "positions_angstrom": [[9.438, 1.567, 7.425], [3.667, 6.087, 7.584], [10.252, 8.343, 5.804], [7.912, 2.169, 7.578], [0.241, 3.894, 8.706], [10.232, 8.055, 12.608], [8.798, 0.968, 12.651], [0.986, 3.529, 7.333], [6.335, 0.138, 7.339], [7.036, 5.405, 11.25], [4.607, 2.103, 11.536], [3.45, 8.221, 9.108], [4.907, 9.695, 5.447], [0.625, 1.197, 11.486], [9.073, 8.654, 8.304], [3.073, 2.904, 13.694], [1.628, 5.791, 12.188], [6.638, 0.378, 11.099], [0.965, 5.491, 10.73], [5.531, 3.642, 13.473], [1.141, 7.259, 12.701], [6.394, 6.795, 10.707], [8.096, 10.422, 11.594], [9.201, 7.431, 13.757], [10.274, 5.013, 9.76], [6.342, 1.71, 7.694], [2.511, 9.424, 8.517], [1.383, 8.343, 6.008], [0.125, 9.598, 13.038], [2.467, 2.821, 7.455], [5.47, 8.047, 7.388], [5.261, 2.635, 6.878], [0.323, 1.586, 14.177], [9.355, 0.16, 6.644], [1.267, 4.969, 6.658], [10.402, 2.577, 6.569], [9.43, 6.233, 9.044], [3.481, 10.419, 5.859], [10.253, 1.352, 8.819], [1.563, 10.149, 9.635], [5.291, 6.449, 9.584], [2.72, 5.62, 6.338], [4.464, 2.412, 13.136], [9.307, 4.167, 10.722], [5.631, 1.774, 9.136], [5.811, 7.403, 12.095], [10.392, 0.687, 12.861], [7.583, 8.795, 6.059], [6.082, 9.27, 6.524], [5.939, 1.775, 10.69], [0.623, 7.393, 18.117], [9.023, 7.698, 9.611], [2.229, 6.995, 5.574], [9.252, 10.278, 10.434], [9.071, 9.065, 6.715], [2.196, 9.582, 5.289], [5.383, 3.207, 18.967], [1.453, 8.596, 7.614], [3.56, 4.339, 5.671], [7.455, 7.733, 9.977], [3.37, 10.364, 7.5], [9.87, 7.857, 11.004], [4.518, 7.212, 8.397], [3.714, 2.834, 6.358], [6.615, 5.977, 14.245], [8.292, 3.797, 13.007], [7.927, 0.527, 15.772], [7.913, 4.071, 11.463], [4.973, 1.066, 13.88], [0.208, 0.469, 10.071], [7.084, 2.866, 10.878], [3.457, 1.497, 5.428], [-0.097, 9.838, 20.6], [3.407, 2.064, 20.808], [1.143, 4.819, 13.446], [0.559, 3.617, 16.182], [3.632, 9.991, 16.187], [6.906, 0.591, 22.188], [5.471, 6.072, 18.518], [6.902, 9.837, 20.601], [8.836, 5.478, 17.88], [-0.196, 1.937, 17.876], [9.387, 0.065, 16.346], [5.154, 6.998, 22.619], [6.21, 0.256, 18.786], [3.405, 0.59, 22.187], [9.958, 10.4, 18.416], [5.436, 6.623, 16.234], [3.393, 6.14, 18.663], [1.654, 8.429, 21.084], [8.655, 3.182, 21.104], [8.653, 4.556, 22.573], [1.656, 1.741, 22.624], [5.242, 10.169, 15.163], [5.155, 8.428, 21.084], [-0.191, 4.014, 18.277], [0.906, 1.52, 16.291], [7.12, 7.996, 13.783], [7.128, 3.958, 14.785], [3.466, 2.739, 18.263], [3.295, 9.527, 18.009], [6.904, 5.848, 22.198], [3.404, 5.848, 22.198], [7.836, 2.09, 15.355], [8.654, 6.997, 22.619], [5.153, 9.802, 22.551], [3.418, 4.627, 17.446], [1.652, 4.556, 22.573], [5.156, 3.18, 21.105], [5.227, 9.031, 18.925], [5.232, 8.285, 14.614], [7.358, 9.973, 14.656], [-0.096, 5.847, 22.197], [6.54, 0.332, 16.767], [3.402, 4.588, 20.619], [-0.095, 0.591, 22.187], [7.19, 7.613, 16.113], [4.058, 5.798, 15.021], [1.443, 10.519, 17.656], [-0.097, 4.589, 20.617], [5.154, 4.556, 22.572], [6.905, 4.59, 20.618], [1.862, 8.192, 18.938], [-0.095, 2.066, 20.808], [8.657, 9.801, 22.552], [1.653, 6.997, 22.617], [3.764, 7.511, 17.297], [3.405, 7.312, 20.802], [-0.097, 7.311, 20.8], [8.655, 8.427, 21.084], [8.189, 0.419, 18.838], [8.52, 3.341, 19.052], [1.656, 3.18, 21.104], [8.655, 1.74, 22.626], [6.904, 7.311, 20.801], [6.906, 2.066, 20.81], [9.767, 8.298, 18.47], [1.694, 3.212, 19.046], [6.979, 4.653, 18.465], [5.157, 1.741, 22.626], [1.656, 9.803, 22.552], [2.769, 2.238, 16.466], [1.113, 5.868, 18.568], [3.4, 9.836, 20.599], [0.66, 7.37, 16.527], [6.332, 4.63, 16.54], [7.896, 9.012, 12.276], [3.194, 5.662, 11.976], [2.583, 4.26, 15.264], [10.112, 3.652, 14.069], [4.266, 0.854, 18.438], [8.877, 4.766, 15.258], [4.825, 5.763, 13.089], [9.16, 6.757, 15.995]]}, "notes_on_the_results": {"known_limit": "Where our DFT code holds a lanthanide's 4f shell in the core, it uses pslibrary's PAW files with an added f projector. That projector was set by agreement with VASP, so a repeat in VASP isn't wholly independent. "}, "run_times": ["melt and quench of 2 cells with the learned potential PET-MAD, 64 runs (154 atoms): 1,740 to 5,097 s each on 4 vCPUs (AMD EPYC, Intel Xeon).", "r²SCAN relaxation in our DFT code, 128 runs (154 atoms): 79 to 1,364 s each on 16 vCPUs (AMD EPYC, Intel Xeon).", "HSE06 single point in our DFT code, 4 runs (154 atoms): 399 to 471 s each on 16 vCPUs (AMD EPYC)."]}